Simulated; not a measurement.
{"property": "hyperfine couplings of a paramagnetic defect, as ESR and ENDOR would see them", "host": "β-Si₃N₄", "formula": "Si3N4", "defect": "Mn on a site of Si", "symbol": "Mn_Si", "charge": 0, "spin_S": "3/2", "method": "Every coupling is calculated by DFT, and not measured, in the plane-wave PAW program VASP 6.6.1 (a patched build), with the tensors as in Szász, Hornos, Marsman and Gali (Phys. Rev. B 88, 075202). Each is under its method's name: the screened hybrid HSE06; DD-PBE0, an unscreened hybrid with a share of 1/ε∞ = 0.248 of exact exchange (with ε∞ from r²SCAN in our DFT code); the meta-GGA r²SCAN; or the GGA PBEsol. With less exact exchange a trapped carrier tends to spread further. The cell has 168 sites, on r²SCAN's lattice from our DFT code, with the Γ point alone, a cutoff of 400 eV and the PAW files Mn_pv, N and Si_GW. The starting structure and the spin came from an earlier search over sites, shapes and spins, in r²SCAN and HSE06 in our DFT code. HSE06 relaxed it at that spin, aiming at forces under 0.05 eV/Å. Each method was then made self-consistent at that one structure and spin, from HSE06's orbitals. The contact term includes VASP's perturbative term for the core's polarisation at Mn and N, which VASP finds with a GGA's potential in every method. It leaves out the frozen core's polarisation at Si. No zero-field splitting is given, since this method can't give one for spins on heavier atoms or on separate anions. The calculation is scalar-relativistic, with no spin–orbit coupling, and so has no g shift and no orbital term. It has no vibrations either. Nuclear spins, moments and abundances are from EasySpin's table, after Stone (IAEA INDC(NDS)-0658 and 0650).", "lab_check": "For transition-metal guests' own nuclei, the method missed its check against 28 measured couplings: HSE06's median error in a coupling's size was 39%, with 8 within 30%. DD-PBE0's was 39%, r²SCAN's 51% and PBEsol's 48%. Even the 16 d³ and d⁵ ions of V to Fe, which have little orbital moment, were all too small in size in HSE06, by 30 to 57%. The 5 d⁷ and d⁸ ions of Co, Ni and Cu, whose orbital term is left out, were all too large, by 15 to 216%. For nuclei other than transition-metal guests' own, the method passed its check against 73 measured couplings of 45 centres: HSE06's median error in a coupling's size was 7%, with 65 within 30%. DD-PBE0's was 7%, r²SCAN's 10% and PBEsol's 19%. HSE06's median error in 16 measured quadrupole couplings' sizes was 8%, and 58 of 71 centres had the point group of their source's model. Signs weren't checked, and many of the measured values were read from abstracts or from others' tables. Another 8 measured centres have no finished calculation.", "known_error": "In tests in HSE06 on a few centres, the largest coupling of the atom with the most spin changed by up to 7% in a cell twice as large (5 centres, in SiC, AlN, Si₃N₄ and HfO₂), by up to 3% with a higher cutoff and finer grids (9 centres), and by under 1% when relaxed further (10). In the first two of those tests, weaker couplings changed by up to 11% and 6%. All of those were at the Γ point. For five more centres in smaller cells of InGaZnO₄, In₂O₃ and ZnO, three of them at a mean-value point, the higher cutoff and finer grids changed none by over 4%. In narrower gaps the spin reaches further, and the errors are larger: for Se⁺ in Si, in PBEsol, 512 sites on a mesh changed the nearest Si's coupling by about 20%, and a weaker one by over a factor of two. Each PAW file was tested on a few small radicals or free ions, against all-electron X2C in PySCF in the same functional, with the coupling's operator by our own code. Each isotope below has VASP's error in a for the worst test with s-like spin, and for the worst with pure p or d spin, whose a comes from polarisation alone, where there was such a test. Those errors are percentages of the all-electron HSE06 value, and a positive one lies on the side away from zero. With p or d spin, much of r²SCAN's and PBEsol's difference from HSE06 in a is this error in the core's treatment, so b and the atoms' spins compare the functionals more fairly. The field gradients weren't tested in that way. Quadrupole couplings of B, Zn, Ga, Ge and In may be somewhat off. Searching 47 defects again, with three times the random moves, found a state that was over 0.1 eV lower at 5 of their 154 stable charges (3%), all in oxides.", "definitions": "Couplings are for H = S·A·I, with the state's whole spin S, and include the sign of the isotope's magnetic moment. The isotropic part a is the contact term. The axial part b is half of the dipolar principal value of largest size, so an axial tensor has a + 2b along its axis and a − b across it. At g = 2, 28.0 MHz splits a line by 1 mT. Vzz is the electric field gradient's principal value of largest size, and η is |Vxx − Vyy|/|Vzz|. In the methods other than HSE06, b and Vzz are from the principal values whose axes lie nearest to HSE06's. An atom's spin is the net spin, in electrons, of all the space that is nearer to it than to any other atom, so a vacancy's is shared among its neighbours. The parts by angular momentum are those within its PAW sphere, which misses much of a diffuse orbital and can take in some of a neighbour's. Places are in Å from the defect's middle. They and the axes are in the Cartesian frame of the primitive cell below. A small v is a vacancy.", "notes": ["Spin lies in the d shell of Mn. Except in high-spin d⁵ and octahedral d³, the missing orbital term can change its couplings by up to a factor of three, or even their sign."], "structure_in_HSE06": {"in_words": "One Mn lies on a 4-fold site of Si, with 4 N at 1.80 to 1.85 Å.", "atoms_as_element_x_y_z_spin": ["Mn 0.00 0.00 0.00 2.81", "N -1.66 0.70 0.00 -0.03", "N -0.27 -1.81 0.00 0.00", "N 0.78 0.48 -1.60 0.06", "N 0.78 0.47 1.60 0.06"]}, "spin_on_all_atoms_by_element": {"HSE06": {"Mn": 2.81, "N": 0.1, "Si": 0.08}, "DD-PBE0": {"Mn": 2.8, "N": 0.11, "Si": 0.08}, "r²SCAN": {"Mn": 2.66, "N": 0.24, "Si": 0.1}, "PBEsol": {"Mn": 2.49, "N": 0.38, "Si": 0.13}}, "isotopes": {"⁵⁵Mn": {"I": "5/2", "γ/2π_MHz/T": 10.529, "Q_barn": 0.33, "natural_abundance_percent": 100.0, "tests_on_radicals": {"with pure d spin": {"all_electron_a_in_HSE06_MHz": -291, "VASP's_error_percent": {"HSE06": -9, "r²SCAN": 13, "PBEsol": 0}}}}, "²⁹Si": {"I": "1/2", "γ/2π_MHz/T": -8.465, "natural_abundance_percent": 4.6832, "tests_on_radicals": {"with s-like spin": {"all_electron_a_in_HSE06_MHz": -416, "VASP's_error_percent": {"HSE06": 1, "r²SCAN": -5, "PBEsol": 2}}, "with pure p spin": {"all_electron_a_in_HSE06_MHz": -145, "VASP's_error_percent": {"HSE06": 3, "r²SCAN": -15, "PBEsol": 8}}, "VASP's_error_in_b_in_HSE06_percent": -1}}, "¹⁴N": {"I": "1", "γ/2π_MHz/T": 3.078, "Q_barn": 0.02044, "natural_abundance_percent": 99.632, "tests_on_radicals": {"with s-like spin": {"all_electron_a_in_HSE06_MHz": 127, "VASP's_error_percent": {"HSE06": 2, "r²SCAN": 13, "PBEsol": 5}}, "with pure p spin": {"all_electron_a_in_HSE06_MHz": 26.2, "VASP's_error_percent": {"HSE06": 6, "r²SCAN": 67, "PBEsol": 22}}, "VASP's_error_in_b_in_HSE06_percent": 3}}}, "about_the_shells": "No symmetry was imposed on the runs. The approximate point group has those of the crystal's operations that keep the nearby atoms within 0.07 Å (0.2 Å in a flexible network, if its bonds match), and the main spins and their couplings within 15%, in HSE06 or on a mesh if one was run. Spins and tensors are averaged over it, since the supercell and its k-point often have less symmetry than the defect. Where they split like nuclei by more than that, the group found is too low. A shell is the nuclei of one element that lie about as far from the defect's middle and whose principal values match within about 5% of the largest, by symmetry or by chance. Its values are their mean, and its place, neighbours and axis are those of one of them. Only the defect's own atoms, those with the most spin and the most strongly coupled are given, and none that lies nearly as close to the defect's image in the next cell. The values are for one frozen structure, whose spin can be gathered on fewer atoms than ESR finds. A real centre that hops or tunnels between like distortions shows their average, and one on another of the host's sites may differ.", "approximate_point_group": "Cs", "shells": [{"nucleus": "⁵⁵Mn", "count": 1, "role": "the defect's own and the one with the most spin in HSE06", "place_Å": "0.00 0.00 0.00", "neighbours": "4 N at 1.80 to 1.85 Å", "spin_on_each_atom": {"HSE06": 2.813, "DD-PBE0": 2.804, "r²SCAN": 2.658, "PBEsol": 2.493}, "spin_in_its_sphere_in_HSE06": {"s": 0.016, "p": 0.033, "d": 2.729}, "isotropic_a_MHz": {"HSE06": -92.1, "DD-PBE0": -93.5, "r²SCAN": -71.3, "PBEsol": -84.0}, "core's_part_of_a_in_HSE06_MHz": -228, "axial_b_MHz": {"HSE06": -34.2, "DD-PBE0": -34.3, "r²SCAN": -32.0, "PBEsol": -34.8}, "principal_values_in_HSE06_MHz": [-161, -65.4, -50.5], "axis_of_b_in_HSE06": "-0.52 0.85 0.00", "quadrupole_coupling_eQVzz/h_MHz": {"HSE06": -85.4, "DD-PBE0": -85.6, "r²SCAN": -81.0, "PBEsol": -83.0}, "η_in_HSE06": 0.72}, {"nucleus": "²⁹Si", "count": 2, "place_Å": "-2.48 1.12 1.48", "from_the_nearest_atom_with_the_most_spin_Å": 3.1, "neighbours": "4 N at 1.73 to 1.75 Å", "spin_on_each_atom": {"HSE06": 0.008, "DD-PBE0": 0.008, "r²SCAN": 0.01, "PBEsol": 0.011}, "spin_in_its_sphere_in_HSE06": {"s": 0.003, "p": 0.005, "d": 0.001}, "isotropic_a_MHz": {"HSE06": -7.83, "DD-PBE0": -7.77, "r²SCAN": -9.21, "PBEsol": -9.96}, "axial_b_MHz": {"HSE06": -0.92, "DD-PBE0": -0.93, "r²SCAN": -0.95, "PBEsol": -0.96}, "principal_values_in_HSE06_MHz": [-9.68, -7.0, -6.82], "axis_of_b_in_HSE06": "0.72 -0.38 -0.58"}, {"nucleus": "²⁹Si", "count": 2, "place_Å": "-0.07 -0.04 2.97", "from_the_nearest_atom_with_the_most_spin_Å": 2.97, "neighbours": "4 N at 1.69 to 1.74 Å", "spin_on_each_atom": {"HSE06": 0.017, "DD-PBE0": 0.017, "r²SCAN": 0.019, "PBEsol": 0.023}, "spin_in_its_sphere_in_HSE06": {"s": 0.002, "p": 0.006, "d": 0.005}, "isotropic_a_MHz": {"HSE06": -7.13, "DD-PBE0": -7.14, "r²SCAN": -7.91, "PBEsol": -8.65}, "axial_b_MHz": {"HSE06": -0.73, "DD-PBE0": -0.73, "r²SCAN": -0.74, "PBEsol": -0.73}, "principal_values_in_HSE06_MHz": [-8.59, -6.75, -6.06], "axis_of_b_in_HSE06": "-0.46 -0.30 0.83"}, {"nucleus": "¹⁴N", "count": 1, "place_Å": "-0.27 -1.81 0.00", "from_the_nearest_atom_with_the_most_spin_Å": 1.83, "neighbours": "2 Si at 1.72 Å and 1 Mn at 1.83 Å", "spin_on_each_atom": {"HSE06": -0.003, "DD-PBE0": -0.001, "r²SCAN": 0.04, "PBEsol": 0.072}, "spin_in_its_sphere_in_HSE06": {"s": -0.005, "p": -0.017}, "isotropic_a_MHz": {"HSE06": -4.58, "DD-PBE0": -4.56, "r²SCAN": -2.34, "PBEsol": -2.79}, "core's_part_of_a_in_HSE06_MHz": 0.15, "axial_b_MHz": {"HSE06": 2.02, "DD-PBE0": 2.02, "r²SCAN": 1.96, "PBEsol": 1.9}, "principal_values_in_HSE06_MHz": [-8.54, -4.66, -0.53], "quadrupole_coupling_eQVzz/h_MHz": {"HSE06": -2.76, "DD-PBE0": -2.76, "r²SCAN": -2.55, "PBEsol": -2.24}, "η_in_HSE06": 0.62}, {"nucleus": "¹⁴N", "count": 1, "place_Å": "-1.66 0.70 0.00", "from_the_nearest_atom_with_the_most_spin_Å": 1.8, "neighbours": "2 Si at 1.75 Å and 1 Mn at 1.80 Å", "spin_on_each_atom": {"HSE06": -0.028, "DD-PBE0": -0.026, "r²SCAN": 0.008, "PBEsol": 0.036}, "spin_in_its_sphere_in_HSE06": {"s": -0.007, "p": -0.038}, "isotropic_a_MHz": {"HSE06": -6.0, "DD-PBE0": -5.95, "r²SCAN": -3.66, "PBEsol": -3.8}, "core's_part_of_a_in_HSE06_MHz": 0.71, "axial_b_MHz": {"HSE06": -1.1, "DD-PBE0": -1.09, "r²SCAN": -0.9, "PBEsol": -0.78}, "principal_values_in_HSE06_MHz": [-8.2, -5.04, -4.76], "axis_of_b_in_HSE06": "0.96 -0.30 0.00", "quadrupole_coupling_eQVzz/h_MHz": {"HSE06": -1.77, "DD-PBE0": -1.77, "r²SCAN": -1.62, "PBEsol": -1.3}, "η_in_HSE06": 0.54}, {"nucleus": "²⁹Si", "count": 1, "place_Å": "1.13 -2.81 0.00", "from_the_nearest_atom_with_the_most_spin_Å": 3.03, "neighbours": "4 N at 1.72 to 1.73 Å", "spin_on_each_atom": {"HSE06": 0.007, "DD-PBE0": 0.007, "r²SCAN": 0.009, "PBEsol": 0.011}, "spin_in_its_sphere_in_HSE06": {"s": 0.001, "p": 0.002, "d": 0.002}, "isotropic_a_MHz": {"HSE06": -3.28, "DD-PBE0": -3.21, "r²SCAN": -4.12, "PBEsol": -4.34}, "axial_b_MHz": {"HSE06": -0.71, "DD-PBE0": -0.71, "r²SCAN": -0.72, "PBEsol": -0.68}, "principal_values_in_HSE06_MHz": [-4.7, -2.81, -2.32], "axis_of_b_in_HSE06": "-0.43 0.90 0.00"}, {"nucleus": "²⁹Si", "count": 1, "place_Å": "-1.87 -2.43 0.00", "from_the_nearest_atom_with_the_most_spin_Å": 3.07, "neighbours": "4 N at 1.72 to 1.74 Å", "spin_on_each_atom": {"HSE06": 0.009, "DD-PBE0": 0.009, "r²SCAN": 0.011, "PBEsol": 0.013}, "spin_in_its_sphere_in_HSE06": {"s": 0.001, "p": 0.003, "d": 0.002}, "isotropic_a_MHz": {"HSE06": -2.61, "DD-PBE0": -2.52, "r²SCAN": -3.04, "PBEsol": -2.6}, "axial_b_MHz": {"HSE06": -0.61, "DD-PBE0": -0.61, "r²SCAN": -0.61, "PBEsol": -0.55}, "principal_values_in_HSE06_MHz": [-3.83, -2.28, -1.73], "axis_of_b_in_HSE06": "0.65 0.76 0.00"}, {"nucleus": "¹⁴N", "count": 2, "place_Å": "0.78 0.47 1.60", "from_the_nearest_atom_with_the_most_spin_Å": 1.85, "neighbours": "2 Si at 1.69 to 1.72 Å and 1 Mn at 1.85 Å", "spin_on_each_atom": {"HSE06": 0.059, "DD-PBE0": 0.061, "r²SCAN": 0.082, "PBEsol": 0.102}, "spin_in_its_sphere_in_HSE06": {"s": 0.002, "p": 0.019}, "isotropic_a_MHz": {"HSE06": 1.96, "DD-PBE0": 2.0, "r²SCAN": 3.25, "PBEsol": 1.71}, "core's_part_of_a_in_HSE06_MHz": -0.6, "axial_b_MHz": {"HSE06": 0.82, "DD-PBE0": 0.82, "r²SCAN": 0.87, "PBEsol": 0.8}, "principal_values_in_HSE06_MHz": [3.61, 1.85, 0.42], "quadrupole_coupling_eQVzz/h_MHz": {"HSE06": -1.18, "DD-PBE0": -1.18, "r²SCAN": -1.09, "PBEsol": -0.93}, "η_in_HSE06": 0.78}], "agreement_between_methods": {"about": "Each is against HSE06. The overlap is 1 − Σ|s − s′|/Σ(|s| + |s′|) over all atoms, and is 1 where their spins are the same. The counts and the mean are over the shells above that have a principal value of 5 MHz or more in HSE06, and the mean is of the changes' sizes, in the principal value whose axis lies nearest to that of HSE06's largest. DD-PBE0 has nearly HSE06's share of exact exchange in this host, so their agreement is little test.", "DD-PBE0": {"overlap_of_the_atoms'_spins": 1.0, "shells_with_the_same_sign_of_a": "5 of 5", "same_strongest_shell": true, "mean_change_in_the_largest_principal_value_percent": 1}, "r²SCAN": {"overlap_of_the_atoms'_spins": 0.95, "shells_with_the_same_sign_of_a": "5 of 5", "same_strongest_shell": true, "mean_change_in_the_largest_principal_value_percent": 22}, "PBEsol": {"overlap_of_the_atoms'_spins": 0.9, "shells_with_the_same_sign_of_a": "5 of 5", "same_strongest_shell": true, "mean_change_in_the_largest_principal_value_percent": 23}}, "host_crystal": {"space_group": "P6_3/m", "primitive_cell_Å": ["0.0000 0.0000 -2.9061", "3.8027 -6.5865 0.0000", "-7.6055 0.0000 0.0000"], "supercell_matrix": [[0, 2, 1], [0, 1, -1], [-4, -1, 0]], "nearest_image_Å": 13.2}, "run_times": ["a rough start in PBEsol or PBEsol+U, an HSE06 relaxation, and the couplings in HSE06 and then in the three other methods, in VASP (168 atoms): 5,935 s on 16 vCPUs (Intel Xeon)."]}